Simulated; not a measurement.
{"formula": "Mg2MnWO6", "space_group": "R3", "property": "surface energy and band edges", "of": {"face": "(1 0 -1 4)", "terminations": ["O, with 2 O at 0.79 Å beneath it as cut", "O, with O at 0.63 Å and O at 0.78 Å beneath it as cut"]}, "method": {"name": "r²SCAN+U (U = 1.7 eV on Mn and 3 eV on W) on a slab", "program": "dft"}, "notes": ["The cut parts a slightly buckled plane of atoms, and a face that ends in the whole plane can have very different values.", "The cut breaks 10.2 Mg–O (2.08 to 2.19 Å), 7.6 Mn–O (2.06 to 2.34 Å) and 2.5 W–O (1.99 Å) bonds per nm², for the two new faces together.", "The slab's two sides differ, so its energy and stress are their means, and any pair of numbers is in the order of the terminations.", "With a U, the d or f electrons at a face may have several states, and no other was sought.", "The slab is bare and stoichiometric. A learned potential (PET-OMat) chose its cut.", "The values leave out spin–orbit coupling.", "The remaining notes are on the crystal's structure and ground state.", "In our tests on oxides of divalent Mn or Ni, the gap in r²SCAN with a U was mostly too narrow, by up to 1.8 eV.", "With spin–orbit coupling a gap in r²SCAN+U is usually too narrow, so it needn't be nearer the real one than the gap without.", "r²SCAN+U can choose the wrong magnetic order, or give one to a crystal that really has none."], "caution": "Some of these results are doubtful; see the notes after them.", "structure": {"cell": {"a": 5.182, "c": 14.025}, "sites": [["Mg", "3a", 0, 0, 0], ["Mg", "3a", 0, 0, 0.4999], ["Mn", "3a", 0, 0, 0.2167], ["W", "3a", 0, 0, 0.7035], ["O", "9b", 0.0035, 0.6424, 0.4338], ["O", "9b", 0.0077, 0.291, 0.6093]], "relaxed_in": "r²SCAN+U (U = 1.7 eV on Mn and 3 eV on W)", "starting_structure": "a calculated one from the Materials Project", "slab": {"atoms": 120, "thickness_A": 16.6, "surface_cell": {"a": 5.18, "b": 15.19, "gamma": 90.0}}}, "values": {"mean_surface_energy_J_per_m2": null, "ionisation_energy_eV": null, "electron_affinity_eV": null}, "ground_state": {"method": "r²SCAN+U", "program": "dft", "energy_above_hull_meV_per_atom": 17, "magnetic_order": "antiferromagnetic"}, "notes_on_the_results": {"notes": ["As cut, the slab has an electric field inside, from a polar cut or from charge that passes between its sides, and it wasn't relaxed. Another termination of this face needn't have one. Such a field tilts a slab's levels, and makes its energy depend on its thickness. So its figures are unreliable, and none is given as a value."], "on_the_method": {"known_error": "None applies, since it gives no value."}}, "run_times": {"this_property": ["The learned potential PET-OMat, first guess at the structure, which DFT may not use (20 atoms): 14 s on 4 vCPUs (AMD EPYC).", "The learned potential PET-OMat, screening and relaxations of candidate slabs, 10 runs: from 7 s (at most 96 atoms) to 9.3 min (at most 200 atoms, 7 faces) on 16 vCPUs, summing to 24 min.", "r²SCAN+U single point, 21 runs (spin-polarised): from 17 s (20 atoms, 84 k-points) to 11 min (120 atoms, 44 k-points, cell with vacuum) on 16 vCPUs, summing to 77 min.", "r²SCAN+U single point, 4 runs (20 atoms, spin-polarised): from 34 s (56 k-points) to 45 s (72 k-points) on 4 vCPUs (Intel Xeon), summing to 2.5 min.", "r²SCAN+U single point, 3 runs (180 atoms, spin-polarised, cell with vacuum): from 13 min to 18 min (both of those: 28 k-points) on 32 vCPUs, summing to 44 min.", "r²SCAN+U relaxation in a fixed cell, 2 runs (spin-polarised, cell with vacuum): 5.1 min (120 atoms, 4 k-points, 6 steps) and 22 min (180 atoms, 6 k-points, 9 steps) on 16 vCPUs.", "r²SCAN+U single point with band energies (180 atoms, 8 k-points, bands at 17 k-points, spin-polarised, cell with vacuum): 12 min on 16 vCPUs (AMD EPYC).", "r²SCAN+U single point with band energies (20 atoms, 32 k-points, bands at 1 k-point, spin-polarised): 21 s on 4 vCPUs (Intel Xeon).", "HSE06 single point with band energies (20 atoms, 32 k-points, bands at 5 k-points, spin-polarised): 45 s on 16 vCPUs (AMD EPYC).", "HSE06 single point (120 atoms, 4 k-points, spin-polarised, cell with vacuum): 10 min on 16 vCPUs (AMD EPYC).", "Together these used 64 vCPU-hours.", "These runs were for 6 cuts of its faces together."]}}